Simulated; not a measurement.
{"formula": "Ca2Al2O5", "space_group": "Fmmm", "property": "point defect", "of": {"defect": "Si on Al's site", "site": ["Al", "8g", 0.3232, 0, 0]}, "method": {"name": "DD-RSH-CAM supercell at one k-point, with the atoms held where r²SCAN left them after a search in PBEsol, and corrected for its size", "program": "VASP 6.6.1, with our DFT code for the band gap and the permittivities, and pydefect 0.10.1 for the correction", "known_error": "Seventeen donors' levels were 0.19 eV from measured ones on average, but the six deeper than 0.1 eV were 0.4 off and the worst 1.7."}, "notes": ["Only the nearest neighbours are listed, so longer bonds may be left out.", "In our tests on nine oxides of Zn, Cd or main-group metals, DD-RSH-CAM's gap was always wider than the measured one, by 0.7 eV on average. So this gap may be too wide, and levels may lie nearer one edge or both than is given.", "The remaining notes are on the crystal's structure and ground state.", "The crystal lies 28 meV per atom above another structure of this formula, a measured one (COD 9002389) in space group Ima2.", "The gap in r²SCAN is typically 20 to 30% too narrow, by our tests."], "caution": "Some of these results are doubtful; see the notes after them.", "values": {"host_band_gap_eV": 6.96, "stable_charges": null, "transition_levels": [{"charges": "+1/-1", "above_valence_band_eV": null, "below_conduction_band_eV": null}]}, "structure": {"cell": {"a": 7.439, "b": 7.616, "c": 14.447}, "sites": [["Ca", "16m", 0, 0.227, 0.1437], ["Al", "8d", 0.25, 0, 0.25], ["Al", "8g", 0.3232, 0, 0], ["O", "8f", 0.25, 0.25, 0.25], ["O", "8h", 0, 0.3356, 0], ["O", "8i", 0, 0, 0.2619], ["O", "16n", 0.2185, 0, 0.1082]], "relaxed_in": "r²SCAN", "starting_structure": "a calculated one from the Alexandria database"}, "ground_state": {"method": "r²SCAN", "program": "our DFT code", "energy_above_hull_meV_per_atom": 28, "magnetic_order": "none"}, "notes_on_the_results": {"notes": ["Charges from +1 to −1 were calculated, in a supercell of 90 atoms whose images lie 11.0 Å apart. There, at one mean-value k-point, away from Γ, VASP relaxed 13 defect structures with PBEsol, and then, with r²SCAN, the best at each charge that the defect held. A relaxation stops, often at its first step in the second functional, once it is predicted to gain under 4 meV more in the first or 8 meV in the second, and that gain is counted. One that runs out of steps may have up to 50 meV left. The size correction (after Kumagai and Oba) uses a static permittivity of 9.8 to 11.7 by axis. Of two sites it is on the one that is lowest at a charge of +1, by 0.68 eV in PBEsol. Its other charges were started only there, and on another site its levels may differ.", "VASP then ran DD-RSH-CAM on two of the defect's structures and on the perfect cell, with the atoms held. Those are the states that were stable in r²SCAN or might become so, and the hybrid hasn't tested any other charge. The valence-band top is the perfect cell's highest level, moved by r²SCAN's step from its k-point to the true top, and the gap of 7.0 eV is DD-RSH-CAM's by our DFT code. DD-RSH-CAM's share of exact exchange falls from 100% at short range to 31% at long range, which is the inverse of the crystal's electronic permittivity, and is half way between at 0.3 Å.", "As the Fermi level rises through the gap, the defect's charge seems to go from +1 to −1. (+1/−1) isn't settled: at a charge of 0, the search for a trapped electron found only one that has at most a quarter of its orbital on any one atom, and whose depth this method can't give. Whatever that state's energy, the charges +1 and −1 cross 5.31 eV above the valence-band top and 1.65 eV below the conduction-band bottom, so the donor level is at least that deep. The charge of −1 may not be stable at all, since the state at a charge of 0 may lie lower.", "Counting from the valence-band top, the study from r²SCAN's energies, in HSE06's gap of 5.2 eV, has (+1/−1) unsettled at 3.80 eV.", "At a charge of +1, it has 4 O at 1.61 to 1.69 Å, where Al had 4 O at 1.75 to 1.82 Å. At a charge of −1, it has 3 O at 1.67 to 1.76 Å, where Al had 4 O at 1.75 to 1.82 Å (of which 1 O is now 3.22 Å away), and lies 0.4 Å off the site, and one O atom has moved 1.5 Å away from the defect's site.", "At a charge of +1, DD-RSH-CAM leaves a force of 0.7 eV/Å, net of any in the perfect cell, on an atom, so that state might gain up to some tenths of an eV by relaxing."]}, "run_times": {"this_property": ["Our DFT code, r²SCAN DFPT permittivity and Born charges with their ground state (18 atoms, 45 k-points, further k-points of its own for the field's response): 13 s on 16 vCPUs (AMD EPYC).", "Our DFT code, RPA@r²SCAN dielectric matrix at one q-point with its ground state (18 atoms, 3 k-points, 854 empty bands, 150 eV screening cutoff): 12 s on 16 vCPUs (Intel Xeon).", "Our DFT code, DD-RSH-CAM single point (18 atoms, 32 k-points): 27 s on 16 vCPUs (AMD EPYC).", "Our DFT code, r²SCAN single point (18 atoms, 45 k-points): 8 s on 4 vCPUs (AMD EPYC).", "Our DFT code, HSE06 single point (18 atoms, 32 k-points): 25 s on 16 vCPUs (AMD EPYC).", "Our DFT code, r²SCAN single point with band energies (18 atoms, 96 k-points, bands at 4 k-points): 15 s on 4 vCPUs (AMD EPYC).", "Our DFT code, r²SCAN DFPT Γ-point phonons, permittivity and Born charges with their ground state (18 atoms, 45 k-points, further k-points of its own for the field's response): 24 s on 16 vCPUs (AMD EPYC).", "pydefect, finite-size charge corrections, 20 runs: 2 to 3 s each on 4 vCPUs (AMD EPYC), summing to 47 s.", "Its runs, timed or not, include those on the perfect crystal, and the semilocal search for the defect's structures."]}}